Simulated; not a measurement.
{"formula": "Ba8Rh2Au3", "space_group": "C2/m", "property": "electric field gradients and quadrupole couplings", "method": {"name": "r²SCAN", "program": "dft", "known_error": "These runs use the DFT code's usual PAW data, as the ground state did."}, "notes": ["The gradients are for atoms at rest. Vzz is the tensor's principal value of largest size. A coupling is the size of eQVzz/h, for the isotope's tabulated quadrupole moment Q (Stone, IAEA, INDC(NDS)-0833, 2021). A site's number counts its element's sites in the structure's order.", "Spin–orbit coupling is left out, which can move the gradients at and beside Au. In our tests it moved some heavy elements' by next to nothing, and Bi's in Bi₂Se₃ by over half.", "The gradients are those of the magnetic state, whose order, uneven filling of the orbitals or slight distortion can give a site a gradient or an asymmetry that the structure's symmetry forbids. Where it makes a site's atoms differ, the largest is given. An NQR line leaves out the hyperfine field of that order, which would split it."], "caution": "Some of these results are doubtful; see the notes after them.", "values": {"sites": {"Ba1": {"Vzz_1e21_V_per_m2": -6.34, "asymmetry": 0.11, "isotope": "137Ba", "quadrupole_coupling_size_MHz": 36.2, "highest_NQR_line_MHz": 18.1}, "Ba2": {"Vzz_1e21_V_per_m2": 2.04, "asymmetry": 0.56, "isotope": "137Ba", "quadrupole_coupling_size_MHz": 11.6, "highest_NQR_line_MHz": 6.12}, "Ba3": {"Vzz_1e21_V_per_m2": -5.42, "asymmetry": 0.2, "isotope": "137Ba", "quadrupole_coupling_size_MHz": 30.9, "highest_NQR_line_MHz": 15.6}, "Rh": {"Vzz_1e21_V_per_m2": 2.73, "asymmetry": 0.89}, "Au1": {"Vzz_1e21_V_per_m2": -4.33, "asymmetry": 0.39, "Vzz_axis": "along b", "isotope": "197Au", "quadrupole_coupling_size_MHz": 57.2, "highest_NQR_line_MHz": 29.3}, "Au2": {"Vzz_1e21_V_per_m2": 6.59, "asymmetry": 0.99, "isotope": "197Au", "quadrupole_coupling_size_MHz": 87.2, "highest_NQR_line_MHz": 50.2}}}, "structure": {"cell": {"a": 16.061, "b": 9.229, "c": 7.892, "beta": 108.74}, "sites": [["Ba", "4i", 0.127, 0, 0.7372], ["Ba", "4i", 0.366, 0, 0.2773], ["Ba", "8j", 0.1367, 0.2433, 0.271], ["Rh", "4i", 0.2523, 0, 0.5005], ["Au", "2a", 0, 0, 0], ["Au", "4h", 0, 0.2505, 0.5]], "relaxed_in": "r²SCAN", "starting_structure": "a calculated one from the Alexandria database"}, "ground_state": {"method": "r²SCAN", "program": "dft", "energy_above_hull_meV_per_atom": 29, "magnetic_order": "ferromagnetic", "kind_of_order_is_decided_in_this_method": false}, "notes_on_the_results": {"notes": ["At Au1, a coarser mesh of k-points changes the gradient by 6%.", "The gradient at Au1 and Au2 is less sure than the known error says. Those of linear gold(I) were 11 to 38% too small, and those of square-planar gold(III) up to 1.9 mm/s off, most of all where the measured one is near zero.", "At Ba1, Ba2, Ba3 and Rh, a coarser mesh of k-points may change the gradient by up to a quarter, or by 0.04 × 10²¹ V/m² where it is small.", "Where the asymmetry is near 1, Vzz's sign and axis say little.", "The remaining notes are on the crystal's structure and ground state.", "The magnetic order is undecided, since no order with opposed spins was tried. DFT often gives a metal weak moments that the real one lacks, so this one's may not be real."]}, "run_times": {"this_property": ["r²SCAN single point with electric field gradients (13 atoms, 384 k-points, spin-polarised): 3.7 min on 16 vCPUs (Intel Xeon).", "r²SCAN single point with electric field gradients on a coarser k-mesh as a check (13 atoms, 189 k-points, spin-polarised): 96 s on 16 vCPUs (Intel Xeon).", "Together these used 85 vCPU-minutes."]}}